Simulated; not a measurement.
{"formula": "MgNi6Al5", "space_group": "Immm", "property": "Bader charges", "method": {"name": "r²SCAN, with Bader's analysis of the density", "program": "our DFT code", "known_error": "In our tests on over 100 crystals, our DFT code's and VASP's mean charges of an element differed by 0.01 e in the median, and by about 0.3 e at most, in perchlorates, where our DFT code's match a calculation with all the electrons."}, "notes": ["Sites are numbered by element in the order of the structure's list, and are given only where an element's atoms differ by 0.05 e or more.", "A Bader charge is not an oxidation state: in a salt it's usually smaller, and in an alloy it also counts how the atoms share the space.", "Our own script averages the atoms' charges, and gives any maximum of the density on a bond between two like atoms of a non-metal or metalloid to those atoms.", "Electrons between the atoms, as in an electride, count as an atom's unless the density has a maximum there."], "values": {"mean_charges_e": {"Mg": 1.59, "Ni": -1.76, "Al": 1.79}, "charges_of_unlike_sites_e": {"Ni1": -1.8, "Ni2": -1.74, "Al1": 1.76, "Al2": 1.89, "Al3": 1.7}, "mean_basin_volumes_Å3": {"Mg": 4.8, "Ni": 18.0, "Al": 6.3}}, "structure": {"cell": {"a": 4.077, "b": 5.773, "c": 12.242}, "sites": [["Mg", "2a", 0, 0, 0], ["Ni", "4h", 0, 0.2375, 0.5], ["Ni", "8l", 0, 0.2561, 0.1714], ["Al", "2d", 0.5, 0, 0.5], ["Al", "4i", 0, 0, 0.3329], ["Al", "4j", 0.5, 0, 0.1643]], "relaxed_in": "r²SCAN", "starting_structure": "a calculated one from the Alexandria database"}, "ground_state": {"method": "r²SCAN", "program": "our DFT code", "energy_above_hull_meV_per_atom": 6, "magnetic_order": "none"}, "run_times": {"this_property": ["Our DFT code, r²SCAN single point with Bader charges (12 atoms, 576 k-points): 38 s on 4 vCPUs (AMD EPYC)."]}}